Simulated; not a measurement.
{"formula": "Y6NiSb2", "space_group": "P-62m", "property": "electric field gradients and quadrupole couplings", "method": {"name": "r²SCAN+rVV10", "program": "our DFT code", "known_error": "In our tests on 74 crystals, none a known magnet or with a U, 83 quadrupole couplings lay typically 10% from the measured ones, but small ones can be far off, and in four salts with nearly degenerate d orbitals Fe's Mössbauer splittings were mostly 1.6 to 3 times too large."}, "notes": ["The gradients are for atoms at rest. Vzz is the tensor's principal value of largest size. A coupling is the size of eQVzz/h, for the isotope's tabulated quadrupole moment Q (Stone, IAEA, INDC(NDS)-0833, 2021). A site's number counts its element's sites in the structure's order.", "Spin–orbit coupling is left out, which can move the gradients at and beside Sb. In our tests it moved some heavy elements' by next to nothing, and Bi's in Bi₂Se₃ by over half.", "The gradient at Ni is less sure than the known error says. In our repeats of gradients over 0.3 × 10²¹ V/m² that passed our other checks, our DFT code's and VASP's sizes differed by over a quarter at 17 of 48 sites of Ni and 12 of 44 of Ir, against 4% of all others.", "The gradients are those of the magnetic state, whose order, uneven filling of the orbitals or slight distortion can give a site a gradient or an asymmetry that the structure's symmetry forbids. Where it makes a site's atoms differ, the largest is given. An NQR line leaves out the hyperfine field of that order, which would split it.", "The remaining notes are on the crystal's structure and ground state.", "r²SCAN+rVV10 can give a metal moments that are too large, or that the real one lacks, and can choose the wrong order."], "caution": "Some of these results are doubtful; see the notes after them.", "values": {"sites": {"Y1": {"Vzz_1e21_V_per_m2": -1.88, "asymmetry": 0.74}, "Y2": {"Vzz_1e21_V_per_m2": -2.83, "asymmetry": 0.79}, "Ni": {"Vzz_1e21_V_per_m2": 6.54, "asymmetry": 0.0, "isotope": "61Ni", "quadrupole_coupling_size_MHz": 25.6, "highest_NQR_line_MHz": 12.8}, "Sb": {"Vzz_1e21_V_per_m2": -4.07, "asymmetry": 0.0, "Vzz_axis": "along c", "isotope": "121Sb", "quadrupole_coupling_size_MHz": 53.4, "highest_NQR_line_MHz": 16.0}}}, "structure": {"cell": {"a": 8.273, "c": 4.066}, "sites": [["Y", "3f", 0.4058, 0, 0], ["Y", "3g", 0.7622, 0, 0.5], ["Ni", "1a", 0, 0, 0], ["Sb", "2d", "1/3", "2/3", 0.5]], "relaxed_in": "r²SCAN+rVV10", "starting_structure": "a calculated one from the Alexandria database"}, "ground_state": {"method": "r²SCAN+rVV10", "program": "our DFT code", "energy_above_hull_meV_per_atom": 9, "magnetic_order": "ferromagnetic"}, "notes_on_the_results": {"notes": ["By Löwdin's projections, Sb's p orbital along the axis of Vzz holds 1.33 electrons, and the two across it 1.31 each on average. These counts move charge from anions to cations, so they compare only between sites with like neighbours, and to about 0.03 electron. In our tests an imbalance of under 0.2 electron followed the gradient poorly.", "At Y1, Y2 and Ni, a coarser mesh of k-points may change the gradient by up to a quarter, or by 0.04 × 10²¹ V/m² where it is small."]}, "run_times": {"this_property": ["Our DFT code, r²SCAN+rVV10 single point with electric field gradients, 2 runs (9 atoms, spin-polarised): 81 s (1,024 k-points) and 2.0 min (2,000 k-points) on 16 vCPUs (AMD EPYC).", "Our DFT code, r²SCAN+rVV10 single point (9 atoms, 432 k-points, spin-polarised): 46 s on 16 vCPUs (AMD EPYC).", "Together these used 67 vCPU-minutes."]}}